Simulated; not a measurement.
{"formula": "PrInO3", "space_group": "Pnma", "property": "point defect", "of": {"defect": "N on O's site", "site": ["O", "8d", 0.1971, 0.5618, 0.6945]}, "method": {"name": "r²SCAN supercell at one k-point, searched from several starting structures in PBEsol, relaxed in VASP, given its energies by single points in our DFT code, corrected for its size, and set against HSE06's band edges", "program": "VASP 6.6.1 for the supercells' structures, with our DFT code for their energies, our DFT code for the band edges and the permittivity, and pydefect 0.10.1 for the correction", "known_error": "Twenty-four acceptors' levels were 0.26 eV from measured ones on average, and mostly too deep; formation energies were 0.5 eV off for Schottky and Frenkel pairs, nearly all in halides, and a like calculation of neutral oxygen vacancies was 0.8 eV off. All those tests but the oxygen vacancies' had VASP's energies for the supercells, and not our DFT code's. The cells weren't relaxed again in our DFT code, which would usually change the energies only slightly. A capture's relaxation and emission peak are more sensitive to that."}, "notes": ["Aligned by the mean electrostatic potential, HSE06's valence-band top lies 0.67 eV below r²SCAN's, and its conduction-band bottom 0.14 eV above r²SCAN's, whose gap is 3.40 eV with the supercell's settings. The 4f electrons of Pr are held in the core, so any band edge, level or trapping that they would bring is left out. Unless it is said below, a deep level stays put while those edges move, so its depth changes by that edge's shift.", "The competing phases have Pr only as trivalent, so a real phase with another valence could raise the defect's least cost.", "A real Pr ion may take a hole itself, and turn tetravalent, so a state or level that has holes on other atoms may not be real.", "No charge more positive than +3 was calculated, though it may reach one, so a level may be missing, and the formation energy too high. Each charge's spin was chosen at a k-point that splits degenerate levels, and in PBEsol unless another came close there, so a higher one may be the true one. Only the nearest neighbours are listed, so longer bonds may be left out. HSE06 often makes so wide a gap too narrow, by a few tenths of an eV or, in the widest, by over 2 eV, so levels may lie further from one edge or both than is given, and one just inside the true gap may be missed. The edges' error also passes into the formation energies of charged states, and of those with a shallow or localised carrier.", "The remaining notes are on the crystal's structure and ground state.", "Pr is calculated as trivalent, with its 4f electrons held in the core, so their moment and levels are left out. Its PAW file is pslibrary's, regenerated with an added f projector that was set by agreement with VASP.", "Pr's filled 4f level can really lie above the anions' bands, and narrow the gap greatly.", "The gap in r²SCAN is usually too narrow, unless a real 4f level lies inside it."], "caution": "The crystal's structure or ground state is in some doubt; see the notes after the results.", "structure": {"cell": {"a": 5.958, "b": 8.205, "c": 5.676}, "sites": [["Pr", "4c", 0.0606, 0.25, 0.4812], ["In", "4a", 0, 0, 0], ["O", "4c", 0.4526, 0.25, 0.6182], ["O", "8d", 0.1971, 0.5618, 0.6945]], "relaxed_in": "r²SCAN", "starting_structure": "a calculated one from the Materials Project"}, "values": {"host_band_gap_eV": 4.21, "stable_charges": null, "transition_levels": [{"charges": "+3/+2", "above_valence_band_eV": null, "below_conduction_band_eV": null}, {"charges": "+2/0", "above_valence_band_eV": null, "below_conduction_band_eV": null}, {"charges": "0/-1", "above_valence_band_eV": 1.95, "below_conduction_band_eV": 2.26}], "formation_energy_with_fermi_level_at_valence_band_top_eV": {"+3": null, "+2": 0.35, "+1": null, "0": 3.07, "-1": 5.01}, "formation_energy_with_fermi_level_in_mid_gap_eV": 2.91, "growth_for_these_energies": {"favours_the_defect": "most", "chemical_potentials_from_elements_at_0_K_eV": {"N": -1.03, "O": -3.19}, "in_equilibrium_with": ["elemental In", "N₂ gas at 1000 K and 1 bar", "solid Pr₂O₃ from the Materials Project"]}, "unpaired_electrons": {"+3": null, "+2": 1, "0": 1, "-1": 0}, "capture_of_a_carrier": {"charge_before": 0, "captures": "electron", "zero_phonon_line_eV": 2.26, "relaxation_energy_eV": 0.98, "mean_phonon_energy_meV": 46, "huang_rhys_factor": 21.1, "classical_barrier_to_nonradiative_capture_eV": 0.42, "emission_peak_if_radiative_eV": 1.28, "emission_width_at_300_K_eV": 0.59}}, "ground_state": {"method": "r²SCAN", "program": "our DFT code", "energy_above_hull_meV_per_atom": 0, "magnetic_order_without_4f_moments": "none"}, "notes_on_the_results": {"notes": ["Charges from +3 to −1 were calculated, in a supercell of 80 atoms whose images lie 11.4 Å apart. There, at one mean-value k-point, away from Γ, VASP relaxed 17 defect structures with PBEsol, and then, with r²SCAN, the best at each charge that the defect held. A relaxation stops, often at its first step in the second functional, once it is predicted to gain under 4 meV more in the first or 8 meV in the second, and that gain is counted. One that runs out of steps may have up to 50 meV left. The size correction (after Kumagai and Oba) uses a static permittivity of 18 to 22 by axis. Of two sites it is on the one that is lowest at a charge of −1, by 0.12 eV in PBEsol. Its other charges were started only there, and on another site its levels may differ.", "The formation energies and levels are from single points in our DFT code with r²SCAN, at the same k-point, on the structures that VASP relaxed: the perfect cell's and the defect's at charges of +3, +2, +1, 0 and −1. The elements' energies are our DFT code's too, as the chemical potentials are. The structures, the spins, the orbitals that decide which states count and the relaxation that follows a capture are VASP's. So are r²SCAN's own gap and band edges above. Our DFT code holds the 4f electrons of Pr in the core too, with an f projector that was set by agreement with VASP.", "A charge between +2 and 0 may be stable too.", "At a charge of −1, it has 2 In at 2.13 Å and 3 Pr at 2.35 to 2.81 Å, where O had 2 In at 2.17 Å and 3 Pr at 2.40 to 2.94 Å. At a charge of 0, with one unpaired electron and 75% of the atoms' spin on one N, it has 2 In at 2.19 Å and 3 Pr at 2.48 to 2.89 Å, where O had 2 In at 2.17 Å and 3 Pr at 2.40 to 2.94 Å. At a charge of +2, with one unpaired electron and 54% of the atoms' spin on one N, it has 1 O at 1.43 Å and 2 Pr at 2.46 to 2.52 Å, where O had 2 In at 2.17 Å and 3 Pr at 2.40 to 2.94 Å (of which 1 Pr is now 3.76 Å away and 2 In are now 2.45 to 2.49 Å away), and lies 0.8 Å off the site, and one O atom has moved 0.9 Å towards the defect's site. At a charge of +3, with two unpaired electrons and 82% of the atoms' spin on one N and one O, it has 1 O at 1.29 Å and 2 Pr at 2.58 to 2.68 Å, where O had 2 In at 2.17 Å and 3 Pr at 2.40 to 2.94 Å (of which 1 Pr is now 3.82 Å away and 2 In are now 2.47 to 2.66 Å away), and lies 0.9 Å off the site, and one O atom has moved 1.0 Å towards the defect's site.", "At a charge of 0 the defect can capture an electron from the conduction-band bottom, which frees 2.26 eV. The atoms then move, by 3.1 amu^½ Å in mass-weighted distance, and give 0.98 eV to phonons, so the emission peaks at 1.28 eV. Of that relaxation, 0.34 eV is the correction for the cell's size, mostly for the ions' polarisation beyond it. The motion and its forces are only those within the cell. By the forces that set off that motion, the phonons' mean energy is 46 meV, and so the Huang–Rhys factor is 21. That makes the band 0.50 eV wide at half its height in the cold, and 0.59 eV at 300 K. The two states' parabolas cross 0.42 eV up, which is the classical barrier to capture without light. Any error in HSE06's gap passes into these energies. Stiff modes rule the phonons' mean energy, so the Huang–Rhys factor is a lower bound. In our tests in GaN, this method's emission peaks were 0.15 to 0.9 eV too low.", "N₂ and O₂ are taken as no richer than at 1000 K and 1 bar, and all else is at 0 K. With the Fermi level near enough to the valence-band top its energy is below zero, so it would form until it had pushed the Fermi level back.", "With two or more holes, this defect may have a lower structure than the search found, since the atoms around it can then bond or move in more ways than were tried. So the values that this is likeliest to change aren't given, and the others are for the structures that were found.", "The remaining notes are on the crystal's structure and ground state.", "Learned potentials relaxed some other structures of this formula and put them higher, and DFT didn't calculate them, so one may still be lower."]}, "run_times": {"this_property": ["Our DFT code, r²SCAN single point (20 atoms, 36 k-points): 7 s on 4 vCPUs (AMD EPYC 9R45).", "Our DFT code, r²SCAN single point, 6 runs (80 atoms, 1 k-point): from 17 s to 45 s (spin-polarised) on 16 vCPUs (Intel Xeon), summing to 3.0 min.", "Our DFT code, HSE06 single point with band energies (20 atoms, 24 k-points, bands at 2 k-points): 57 s on 16 vCPUs (AMD EPYC).", "Our DFT code, r²SCAN single point with band energies (20 atoms, 64 k-points, bands at 4 k-points): 18 s on 4 vCPUs (Intel Xeon 6975P-C).", "Our DFT code, r²SCAN DFPT Γ-point phonons, permittivity and Born charges with their ground state (20 atoms, 36 k-points, 144-point k-mesh for the field's response in a reduced basis): 27 min on 4 vCPUs (Intel Xeon 6975P-C).", "pydefect, finite-size charge corrections, 20 runs: 2 to 3 s each on 4 vCPUs, summing to 48 s.", "Its runs, timed or not, include those on the perfect crystal, and any on an element, but not those behind its hull of competing phases."]}}